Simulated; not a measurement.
{"formula": "YSc2", "space_group": "C2/m", "property": "surface energy and work function", "of": {"face": "(2 0 -1)", "termination": "2 Sc, with Y at 0.20 Å beneath it as cut"}, "method": {"name": "r²SCAN on a slab", "program": "dft", "known_error": "In our r²SCAN tests on four faces of Fe and Ni, work functions were 0.25 to 1.0 eV too low, and Fe's mean surface energy matched measurement; other magnets' are untested."}, "notes": ["The slab was started in the crystal's magnetic order, and no other was tried at the face.", "The surface stress is rough: in our test on one face of a metal, it went from 0.8 to 1.9 N/m with the mesh and the thickness.", "The cut breaks 16.4 Sc–Sc (3.23 to 3.24 Å), 6.6 Y–Sc (3.41 Å) and 6.6 Y–Y (3.57 Å) bonds per nm², for the two new faces together.", "The slab is bare and stoichiometric. A learned potential (PET-OMat) chose its cut and starting positions, from which r²SCAN relaxed it. A reconstruction may have been missed, and no other thickness was tried.", "The remaining notes are on the crystal's structure and ground state.", "r²SCAN can give a metal moments that are too large, or that the real one lacks, and can choose the wrong order."], "caution": "Some of these results are doubtful; see the notes after them.", "structure": {"cell": {"a": 12.384, "b": 3.439, "c": 8.072, "beta": 104.71}, "sites": [["Y", "4i", 0.1854, 0, 0.143], ["Sc", "4i", 0.1338, 0, 0.5276], ["Sc", "4i", 0.4688, 0, 0.2076]], "relaxed_in": "r²SCAN", "starting_structure": "a calculated one from the Alexandria database", "slab": {"atoms": 24, "thickness_A": 10.9, "surface_cell": {"a": 3.44, "b": 17.68, "gamma": 90.0}}}, "values": {"surface_energy_J_per_m2": 1.18, "work_function_eV": 3.7, "tensile_surface_stress_averaged_over_directions_N_per_m": 0.6, "outer_atoms_move_out_from_slab_middle_A": {"Sc": -0.24}}, "ground_state": {"method": "r²SCAN", "program": "dft", "energy_above_hull_meV_per_atom": 38, "magnetic_order": "antiferromagnetic"}, "notes_on_the_results": {"notes": ["The final run, on a finer mesh than the relaxation's, leaves forces of up to 0.19 eV/Å, so the moves are rough.", "Another cut of this face gives 1.15 J/m²."]}, "run_times": {"this_property": ["The learned potential PET-OMat, first guess at the structure, which DFT may not use (12 atoms): 9 s on 4 vCPUs (AMD EPYC).", "The learned potential PET-OMat, screening and relaxations of candidate slabs, 3 runs (at most 96 atoms): from 21 s (1 face) to 4.0 min (14 faces) on 16 vCPUs (AMD EPYC), summing to 4.9 min.", "r²SCAN relaxation in a fixed cell, 4 runs (spin-polarised, cell with vacuum): from 73 s (12 atoms, 55 k-points, 5 steps) to 4.2 min (24 atoms, 33 k-points, 7 steps) on 16 vCPUs, summing to 9.2 min.", "r²SCAN single point, 7 runs (spin-polarised): from 35 s (12 atoms, 672 k-points) to 6.7 min (24 atoms, 64 k-points, cell with vacuum) on 16 vCPUs, summing to 19 min.", "Together these used 9.0 vCPU-hours.", "These runs were for 4 cuts of its faces together."]}}